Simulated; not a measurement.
{"formula": "CsNbO(P2O7)", "space_group": "P2_1/c", "property": "spin–orbit splittings at the band edges", "method": {"name": "r²SCAN with spin–orbit coupling", "program": "dft", "known_error": "In our tests on 11 semiconductors with no atom heavier than tellurium, r²SCAN's split-off energies were typically 5% under the measured ones (in Carrier and Wei, arXiv:cond-mat/0403409), while its gaps are usually too narrow, and its spin splittings have had only one test against measurement (Sakano et al., arXiv:1205.3005)."}, "notes": ["The bands, and so the gap, were made self-consistent with spin–orbit coupling, with no atom moved.", "The crystal has an inversion, which with time reversal keeps every level twofold, so no band's spins are split.", "Coordinates of k are in the reciprocal axes of the conventional cell.", "The remaining notes are on the crystal's structure and ground state.", "A real form can lie above another if it is made at high pressure or temperature. DFT can also misrank two forms, as r²SCAN puts rutile above anatase, and hcp Co above bcc.", "In a wide-gap oxide of Ti, V, Nb, Ta, Mo or W, the gap in r²SCAN is typically 0 to 15% below the measured edge of absorption, by our tests."], "caution": "The crystal's structure or ground state is in some doubt; see the notes after the results.", "values": {"r²SCAN_gap_without_the_coupling_eV": 3.98, "r²SCAN_gap_with_the_coupling_eV": 3.98, "valence_top_at": "near k = (0, 0.33, 0)", "conduction_bottom_at": "Γ", "valence_spin_splitting_meV": 0, "valence_spin_splitting_coefficient_α_eV_Å": 0, "conduction_spin_splitting_meV": 0, "conduction_spin_splitting_coefficient_α_eV_Å": 0}, "structure": {"cell": {"a": 4.932, "b": 8.885, "c": 18.805, "beta": 99.81}, "sites": [["Cs", "4e", 0.1589, 0.2123, 0.4405], ["Nb", "4e", 0.3369, 0.0552, 0.1672], ["P", "4e", 0.1271, 0.1214, 0.7428], ["P", "4e", 0.1947, 0.7152, 0.8926], ["O", "4e", 0.0122, 0.1562, 0.1039], ["O", "4e", 0.0337, 0.5915, 0.8373], ["O", "4e", 0.0705, 0.5855, 0.7052], ["O", "4e", 0.2181, 0.2174, 0.2492], ["O", "4e", 0.2825, 0.6369, 0.962], ["O", "4e", 0.3621, 0.0069, 0.7514], ["O", "4e", 0.409, 0.5673, 0.602], ["O", "4e", 0.4278, 0.7279, 0.3549]], "relaxed_in": "r²SCAN", "starting_structure": "a calculated one from the Materials Project"}, "ground_state": {"method": "r²SCAN", "program": "dft", "energy_above_hull_meV_per_atom": 15, "magnetic_order": "none"}, "notes_on_the_results": {"notes": ["Without the coupling, neither edge is a threefold level that lies clear of the other bands, so no split-off energy is given.", "The remaining notes are on the crystal's structure and ground state.", "The crystal lies 15 meV per atom above another structure of this formula, a measured one (COD 1521644) in space group C2/m."]}, "run_times": {"this_property": ["r²SCAN+SOC single point with band energies (48 atoms, 12 k-points, with a search for the band edges over many further k-points): 1.7 min on 16 vCPUs (Intel Xeon)."]}}